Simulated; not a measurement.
{"formula": "Y2Ag5F12", "space_group": "C2/m", "property": "refractive index and optical absorption", "method": {"name": "r²SCAN by independent particles, moved to HSE06's gap, without excitons, local fields, phonons or spin–orbit coupling", "program": "dft", "known_error": "We have no test on magnets, and in our tests on 54 other crystals with direct gaps over 1.2 eV, it missed the refractive index measured below the gap by 3% on average."}, "notes": ["The onsets share the error of HSE06's gap. We have no test on such magnets, and in our tests on 44 magnetic insulators of 3d metals HSE06 missed the measured gap by 0.7 eV on average.", "The remaining notes are on the crystal's structure and ground state.", "r²SCAN can choose the wrong magnetic order, or give one to a crystal that really has none."], "caution": "Some of these results are doubtful; see the notes after them.", "structure": {"cell": {"a": 10.252, "b": 6.998, "c": 8.342, "beta": 89.07}, "sites": [["Ag", "2a", 0, 0, 0], ["Ag", "4i", 0.2629, 0, 0.8428], ["Ag", "4i", 0.2975, 0, 0.1685], ["Y", "4h", 0, 0.2449, 0.5], ["F", "4i", 0.105, 0, 0.3979], ["F", "4i", 0.4021, 0, 0.6023], ["F", "8j", 0.126, 0.2191, 0.0837], ["F", "8j", 0.1352, 0.2292, 0.6928]], "relaxed_in": "r²SCAN", "starting_structure": "a calculated one from the Alexandria database"}, "values": {"refractive_index_at_long_wavelengths": 1.86, "electronic_permittivity": 3.47, "refractive_index_at_589_nm": 1.98, "refractive_index_at_589_nm_by_polarisation": {"at 26° from c": 1.65, "at 3° from b": 1.99, "at 25° from a": 2.28}, "birefringence_at_long_wavelengths": 0.439, "birefringence_at_589_nm": 0.623, "abbe_number": null, "onset_of_direct_absorption_at_1_per_μm_eV": 1.97, "onset_above_band_gap_eV": 0.01, "onset_of_direct_absorption_at_10_per_μm_eV": 1.97, "direct_absorption_at_589_nm_per_μm": 6.9, "efficiency_of_an_ideal_solar_cell_0.5_μm_thick_by_direct_absorption_percent": 21.1}, "ground_state": {"method": "r²SCAN", "program": "dft", "energy_above_hull_meV_per_atom": 125, "magnetic_order": "antiferromagnetic"}, "notes_on_the_results": {"notes": ["Every transition is moved up by 1.26 eV, which makes the least direct gap 1.97 eV, as in HSE06. That is also its band gap, to within 0.02 eV.", "The transition across r²SCAN's least direct gap is weak: its Kane energy 2|p|²/m is 0.06 eV, as a mean over polarisations. No transition at that point up to 3.0 eV higher has a mean Kane energy of 1 eV. But absorption is strong just above that gap, so the transition across the least direct gap doesn't describe the edge.", "Some polarisation reaches 1 per μm at 1.97 eV, and at 2.38 eV all of them do, a spread of 0.41 eV. The first polarisation lies along b and the last at 27° from c, 89° apart. In between, the strongest absorption falls back to 0.09 per μm, at 2.28 eV.", "Up to 9 eV, the mean ε₂, smoothed by 0.1 eV, has a peak of 7.3 at 2.5 eV.", "Light of 589 nm lies above the direct gap, so the index there is the real part of a complex one, which we haven't tested and which can change fast with the wavelength. The mean index doesn't rise from 656 nm to 486, where it is 2.46 and 1.24, so it has no Abbe number.", "Sunlight (AM1.5G) offers 15.4 mA/cm² above the band gap of 1.96 eV, of which a film 500 nm thick on a mirror, with no reflection at its front, absorbs 13.8. With only the radiative loss of a perfect absorber with that gap, a film's efficiency would be 21.1%. That is as uncertain as the absorption near the edge.", "The shift exceeds the gap that it corrects, so the strength of the absorption near the edge is uncertain. Where that absorption is strong, the index is uncertain too, even at long wavelengths. In a magnet one shift for all transitions is crude, and those within an ion's own shell, which colour many such crystals, are missing.", "The remaining notes are on the crystal's structure and ground state.", "Without a U, the gap in r²SCAN of a compound with moments on an open d shell can be several times too narrow."]}, "run_times": {"this_property": ["HSE06 single point with band energies (38 atoms, 12 k-points, bands at 6 k-points, spin-polarised): 73 s on 32 vCPUs (AMD EPYC).", "r²SCAN single point with independent-particle optics (38 atoms, 72 k-points, 344 bands, k·p interpolation between the k-points, spin-polarised): 3.7 min on 16 vCPUs (AMD EPYC).", "r²SCAN single point with independent-particle optics (38 atoms, 72 k-points, 1 k-point for the optics, 70 empty bands, spin-polarised): 93 s on 16 vCPUs (AMD EPYC).", "Together these used 2.0 vCPU-hours."]}}